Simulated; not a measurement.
{"formula": "TlAg3Br2Cl6", "space_group": "C2/m", "property": "magnetic ground state among collinear orders", "method": {"name": "r²SCAN+rVV10", "program": "dft", "known_error": "On oxides and halides that come out as metals without a U in our tests, it told rightly whether a magnet has a net moment or is an antiferromagnet in 25 of 44, and gave moments to 32 of 38 that have no magnetic order. Its competing phases and elements may have used any of our builds. Put on one zero, their energies agreed within 0.13 meV per atom in nine of ten, but about one magnetic run in fifty ended in another state."}, "notes": ["The moments are spins alone, and a site's is that within a sphere whose radius is about 0.4 of its atom's shortest bond.", "A label such as Ag2 counts that element's sites, in the structure's order.", "The values with spin–orbit coupling rest on a further run, with no atom moved and the spins started along c. All the others leave it out.", "Without a U, r²SCAN+rVV10 can turn an insulating oxide or halide with moments into a metal.", "r²SCAN+rVV10 can give a metal moments that are too large, or that the real one lacks, and can choose the wrong order."], "caution": "Some of these results are doubtful; see the notes after them.", "structure": {"cell": {"a": 13.128, "b": 7.701, "c": 5.859, "beta": 88.93}, "sites": [["Tl", "2a", 0, 0, 0], ["Ag", "2d", 0, 0.5, 0.5], ["Ag", "4e", 0.25, 0.25, 0], ["Br", "4i", 0.3266, 0, 0.2598], ["Cl", "4i", 0.1478, 0, 0.7333], ["Cl", "8j", 0.0905, 0.2554, 0.2436]], "relaxed_in": "r²SCAN+rVV10", "starting_structure": "a calculated one from the Alexandria database"}, "values": {"magnetic_order": "antiferromagnetic", "kind_of_order_is_decided_in_this_method": true, "net_moment_μB_per_formula_unit": 0.0, "site_moments_μB": {"Ag2": [0.24, -0.24], "Br": [0.18, -0.18], "Cl2": [0.08, -0.08]}, "with_spin_orbit": {"sizes_of_spin_moments_μB": {"Ag": {"from": 0.0, "to": 0.23}, "Br": 0.17}}, "without_it_on_the_same_k_points": {"sizes_of_spin_moments_μB": {"Ag": {"from": 0.0, "to": 0.23}, "Br": 0.18}}, "list_of_orders": [{"order": "the ground state's order (spins opposed in none of the Ag2–Ag2 pairs at 3.85 Å, none at 5.86 Å and all at 6.56 Å)", "energy_meV_per_magnetic_atom": -16.3}, {"order": "spins opposed in none of the Ag2–Ag2 pairs at 3.85 Å, all at 5.86 Å and all at 6.56 Å", "energy_meV_per_magnetic_atom": -9.1}, {"order": "parallel spins (0.1 μB on Ag)", "energy_meV_per_magnetic_atom": 0}, {"order": "spins opposed in all of the Ag2–Ag2 pairs at 3.85 Å, all at 5.86 Å and none at 6.56 Å", "energy_meV_per_magnetic_atom": 0.5}]}, "ground_state": {"method": "r²SCAN+rVV10", "program": "dft", "energy_above_hull_meV_per_atom": 19}, "notes_on_the_results": {"notes": ["By their coarse meshes of k-points, the list's energies can be several meV off.", "The crystal's relaxation moved far from the starting structure.", "Spins are parallel out to 5.86 Å, and opposed in all of the Ag2–Ag2 pairs at 6.56 Å and in none at 7.01 Å. The spins form alternating (100) layers, 6.6 Å apart.", "This is the lowest state found from 14 collinear starts. The list's distances and energies, per magnetic atom, are from rougher runs with fewer k-points, on the structure relaxed from parallel spins. With the full k-points, and relaxed only where that promised a gain, this state lies 19.1 meV per magnetic atom below parallel spins. Relaxing this order promised next to no gain, so its structure is the one to which the parallel start relaxed. The list leaves out the state without moments, which lies at +1.1. The atoms that count as magnetic here are 2/3 of the Ag."]}}